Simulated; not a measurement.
{"formula": "CaY2Ga2", "space_group": "P4/mbm", "property": "optical response and colour of a metal", "method": {"name": "r²SCAN", "program": "dft", "known_error": "In our tests on 21 metals, its reflectance near 633 nm missed the measured one by 4 percentage points in the median, but by 19 to 28 in copper, TiN and AuAl₂, and in an earlier test by 38 in VN."}, "notes": ["The spectrum is that of independent particles, without local fields or spin–orbit coupling. The free electrons' damping isn't calculated, but taken as 0.1 eV. The transitions between bands are smeared by 0.1 eV, and their lifetimes, which would smooth peaks and dips, are left out.", "A reflectance is a flat surface's at normal incidence, and the colour is that of its mirror reflection in daylight. They and ε are means over polarisations. The film is free-standing and has that mean ε, and the sunlight is AM1.5G. The sphere is far smaller than the wavelength, and a value for a range is a mean over photon energy.", "These are the figures of the magnetic order that is given, and can change much with that order. The plasma energy and colour can be far off if the moments are false.", "The lowest plasmon is taken as the first energy at which ε₁ rises through zero with an ε₂ under 2, or under 5 if that zero is sharp. The strongest peak of energy loss can lie far higher. Over 8 eV ε₁ often grazes zero, so the plasmon can be many eV wide, and another zero could have counted. Its energy hasn't been tested against measurement."], "caution": "The crystal's structure or ground state is in some doubt; see the notes after the results.", "values": {"unscreened_plasma_energy_of_free_electrons_eV": 2.51, "least_unscreened_plasma_energy_over_polarisations_eV": 1.65, "polarisation_of_plasmon_and_onset": "along c", "lowest_plasmon_eV": 12.9, "interband_onset_eV": null, "reflectance_percent": {"450 nm": 36, "550 nm": 57, "633 nm": 63, "650 nm": 62}, "permittivity_at_633_nm": {"ε1": -8.6, "ε2": 16}, "interband_ε2": {"0.5 eV": 38, "0.75 eV": 30, "1 eV": 30, "1.25 eV": 28, "1.5 eV": 25, "2 eV": 14, "3 eV": 6.5, "5 eV": 7.2}, "plasmonic_quality_−ε1/ε2_at_633_nm": 0.53, "colour_CIELAB": {"L*": 80, "a*": -1, "b*": 19, "C*": 19}, "sunlight_absorbed_by_an_opaque_piece_percent": 45, "daylight_through_a_10_nm_film_percent": 38, "width_of_hyperbolic_range_eV": 0.0, "absorption_of_a_small_sphere_in_water_um2_per_um3": {"400 to 700 nm": 28, "700 to 1350 nm": 5.3}, "mean_interband_ε2_from_800_to_2500_nm": 30}, "structure": {"cell": {"a": 7.927, "c": 4.108}, "sites": [["Ca", "2a", 0, 0, 0], ["Y", "4h", 0.1741, 0.6741, 0.5], ["Ga", "4g", 0.3814, 0.8814, 0]], "relaxed_in": "r²SCAN", "starting_structure": "a calculated one from the Alexandria database"}, "ground_state": {"method": "r²SCAN", "program": "dft", "energy_above_hull_meV_per_atom": 53, "magnetic_order": "ferromagnetic", "kind_of_order_is_decided_in_this_method": false}, "notes_on_the_results": {"notes": ["The free electrons' plasma energy is 2.51 eV (1.6 across c and 3.7 along c). The plasmon is given for light polarised along c, where the crystal conducts best. That polarisation's ε₁ first rises through zero at 3.31 eV, but with an ε₂ of 6.1 that is too damped to count as a plasmon. The lowest zero that is sharp, or has little loss, is the plasmon at 12.90 eV.", "Up to 8 eV, the mean ε₂ of the transitions between bands has a local peak of 8.2 at 4.3 eV. For light polarised along c, the ε₂ of the transitions between bands is already over 1 at 0.3 eV, the lowest energy that is looked at, so no onset is given. A clear window, in which it stays under 1 just above the plasmon, is looked for only where the plasmon lies under 5 eV.", "At 633 nm, depending on the polarisation, it reflects 65% across c and 58% along c, a contrast of 6 points by the unrounded values.", "The absorption of a small sphere of it in water has no strong, clear peak between 0.5 and 5 eV, but rises to 60 μm² per μm³ by 5 eV. The sphere's plasmon needs ε₁ near −3.5 and a small ε₂.", "From 0.3 eV, the lowest energy that is looked at, to 1.48 eV, ε₁ is negative for one polarisation and positive for another, and that is the widest of several such stretches. But to count as hyperbolic it has to be larger in size than ε₂ in both, and no such range is 0.05 eV wide. Within that stretch it comes nearest at 0.44 eV, where ε is 26 + 41i across c and −46 + 49i along c.", "The remaining notes are on the crystal's structure and ground state.", "DFT often gives a metal weak moments that the real one lacks, so this one's may not be real."]}, "run_times": {"this_property": ["r²SCAN single point with independent-particle optics (10 atoms, 350 k-points, 175-point k-mesh for the optics, 162 bands, k·p interpolation between the k-points, spin-polarised): 44 s on 16 vCPUs (Intel Xeon)."]}}